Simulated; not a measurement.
{"fragment": "CH3C(CH)CH2", "formula": "C4H6", "face": "Ru(10-15)", "about": "Part of a network of reactions for the thermal atomic layer deposition of Ru on itself. The slab was cut from the crystal at rev-vdW-DF2's lattice (a = 2.711, c = 4.276 Å), and is 7.2 Å thick, with its lowest 50% of atoms held. It has narrow (0001) terraces, between steps of both close-packed sorts. In rev-vdW-DF2's tests of this slab with Cl, CO and an adatom, a finer k-mesh than the energies' moved an energy of adsorption by up to 0.01 eV (0.6%), a wider cell (where the site was the same) by 0.01 eV (0.6%), and more held layers by 0.13 eV (7.0%), where the percentages are of those energies' mean size.", "method": "Plane-wave PAW DFT. rev-vdW-DF2 made the structures and vibrations, from starts that learned potentials proposed, and r²SCAN+rVV10, optB88-vdW and RPBE are single points on those structures. optB88-vdW is close kin to rev-vdW-DF2, so their agreement shows little, and RPBE has no dispersion, so it binds large fragments too weakly. A star marks what is adsorbed. Each fragment is alone in its cell on a clean face, where a film that grows is crowded and rough. Energies are electronic, with no zero-point energy unless they say so. The slab is Ru80, with its lowest 40 atoms held, in a cell of 1.35 nm² by 25 Å, with a dipole correction. Its k-mesh is 2×2 shifted for structures and 3×3 for energies, which are extrapolated from a Gaussian smearing of 0.2 eV. Each energy had a search for lower electronic states. rev-vdW-DF2's also tested for a magnet, and the other methods have spin only where it found one. Free molecules and solids were relaxed in rev-vdW-DF2 too, in cells and meshes of their own, and each method has one cutoff for them and the slab. Atoms count as bonded within 1.22 times the sum of their covalent radii plus 0.1 Å, and hollows of different stacking aren't told apart. Wavenumbers are with the slab held still, so by the reduced mass the stretch of a bond to one of its atoms is too low, by up to about half where that atom is much the lighter.", "search": "The learned potential PET-MAD relaxed 112 starts, which were made by docking it at random sites. It then tried 64 changes to the lowest. Another learned potential relaxed 144 more starts. DFT relaxed 5 of the proposed structures.", "known_errors": ["Against 9 binding energies of H, O and small molecules on Ru, Rh and Ir, derived from measurements, the mean absolute error was 0.33 eV (29% of the mean size) in rev-vdW-DF2, 0.49 (43%) in r²SCAN+rVV10, 0.33 (29%) in optB88-vdW and 0.29 (25%) in RPBE. In rev-vdW-DF2, all of them were too strong. RPBE's error is mostly that of NH₃ and two alkanes, which it binds too weakly or not at all. In rev-vdW-DF2, 7 differences between them of over 0.2 eV (0.61 on average) were 25% off, and 100% had the right sign. So rev-vdW-DF2 missed our pass mark (0.2 eV and 25%, with differences under 50% off and 85% right in sign). Trends between faces are barely tested. No measured case had a halogen, a precursor or a large ligand, or was on Mo or a compound.", "A random 75 early fragments were searched again, about three times as hard and from another seed. In rev-vdW-DF2 that found a state over 0.1 eV lower (3% of a mean formation energy) in 6 of them, by at most 0.8 eV. The larger ones among them had had about 50 to 65 starts on PET-MAD, where later ones have 112."], "first_starts_that_became_something_else_on_PET-MAD": {"CH3C(C)CH2* + H*": 1}, "formation_energy_eV": {"reaction": "4 CH4(g) → CH3C(CH)CH2* + 5 H2(g)", "rev-vdW-DF2": 2.23, "r²SCAN+rVV10": 2.43, "optB88-vdW": 2.39, "RPBE": 3.75, "range": "1.52 eV, 56% of their mean size (0.20 eV without RPBE)", "signs": "agree"}, "in_rev-vdW-DF2": {"bonded": "C to 3 Ru (×2); C to 1 Ru; H to 1 Ru", "bonds_to_the_slab_Å": {"C1–Ru(s)": [2.06, 2.25, 2.31], "C3–Ru(s)": [2.19], "C4–Ru(s)": [2.27, 2.39, 2.52], "H6–Ru(s)": [1.99]}, "own_bonds_Å": {"C1–C3": 1.43, "C3–C4": 1.46, "C4–H6": 1.15, "C3–C7": 1.51}, "bader_charge_e": -0.57, "bader_charges_e": {"C1": -0.38, "C3": -0.08, "C4": -0.27, "C7": 0.03}, "work_function_eV": {"clean": 4.87, "with_it": 4.35}, "d_band_centre_of_the_bonded_atoms_when_clean_eV": -1.43, "largest_move_of_a_slab_atom_Å": 0.09, "wavenumbers_cm-1": "104 126 144 195 232 279 347 471 501 563 626 726 815 960 987 995 1028 1076 1228 1304 1344 1352 1427 1433 2463 2625 2921 2928 2987 3025", "poses_and_their_eV_above_it_on_the_structures_mesh": [["C to 2 Ru (×2); C to 1 Ru", -0.02], ["C to 3 Ru (×2); C to 1 Ru; H to 1 Ru", 0.0], ["C to 2 Ru (×2); C to 1 Ru; H to 1 Ru", 0.05], ["C to 3 Ru; C to 1 Ru; C to 2 Ru; H to 1 Ru", 0.06], ["C to 2 Ru; C to 1 Ru (×2)", 0.17]], "structure_Å": "C1 0.00 0.00 1.21; H2 -0.11 -0.96 1.80; C3 -0.47 1.15 1.92; C4 -0.15 2.48 1.42; H5 -0.46 3.32 2.07; H6 0.97 2.61 1.19; C7 -1.24 1.02 3.21; H8 -0.56 1.17 4.07; H9 -2.03 1.79 3.28; H10 -1.71 0.04 3.31; Ru(s) 0.80 -0.01 -0.69; Ru(s) -1.16 -1.61 0.02; Ru(s) -1.52 1.12 0.00; Ru(s) 0.52 2.74 -0.74; Ru(s) -1.73 3.85 0.01"}, "run_times": ["a search for a fragment's poses with the learned potential PET-MAD (90 atoms): 732 s on 16 vCPUs (Intel Xeon).", "relaxations with a learned potential, and not DFT (90 atoms): 25 s on one shared H100.", "rev-vdW-DF2 relaxation of a slab, 6 runs (80 to 90 atoms): 45 to 696 s each on 16 vCPUs (AMD EPYC, Intel Xeon).", "rev-vdW-DF2 single point on a slab, with a search for lower electronic states, 4 runs (80 to 90 atoms): 31 to 1,526 s each on 16 vCPUs (AMD EPYC, Intel Xeon).", "r²SCAN+rVV10 single point on a slab, with a search for lower electronic states, 2 runs (80 to 90 atoms): 170 to 583 s each on 16 vCPUs (AMD EPYC, Intel Xeon).", "optB88-vdW single point on a slab, with a search for lower electronic states, 2 runs (80 to 90 atoms): 45 to 118 s each on 16 vCPUs (AMD EPYC).", "RPBE single point on a slab, with a search for lower electronic states, 2 runs (80 to 90 atoms): 39 to 79 s each on 16 vCPUs (AMD EPYC, Intel Xeon).", "rev-vdW-DF2 force constants of an adsorbate by finite differences in the DFT code, 2 runs (90 atoms): 652 to 909 s each on 16 vCPUs (AMD EPYC, Intel Xeon)."]}